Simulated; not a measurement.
{"formula": "YSbI6", "space_group": "C2", "property": "band gap", "method": {"name": "HSE06, without phonons or spin–orbit coupling, but for the values that name the coupling", "program": "dft", "known_error": "In our tests on 31 oxides and halides of Zn, Cd, Ga, In, Ge, Sn or Sb, HSE06's gap was nearly always narrower than the measured one, by 0.55 eV on average."}, "notes": ["HSE06's band edges were sought on its k-mesh, at points where the ground state's bands lie at or near their edges, and where its own levels pointed to a narrower gap. So a place that symmetry doesn't fix is usually taken from those bands, and is only rough.", "The change that spin–orbit coupling makes to the gap is from HSE06 made self-consistent with it.", "Coordinates of k are in the reciprocal axes of the conventional cell."], "structure": {"cell": {"a": 7.488, "b": 12.961, "c": 7.375, "beta": 109.59}, "sites": [["Y", "2a", 0, 0, 0], ["Sb", "2a", 0, 0.3333, 0], ["I", "4c", 0.2416, 0.1663, 0.2548], ["I", "4c", 0.2477, 0.3364, 0.7498], ["I", "4c", 0.248, 0.9967, 0.7494]], "relaxed_in": "r²SCAN+rVV10", "starting_structure": "a calculated one from the Open Quantum Materials Database"}, "values": {"band_gap_eV": 3.01, "gap_type": "indirect", "valence_top_at": "near k = (0.22, 0.22, 0.18)", "conduction_bottom_at": "zone-boundary point k = (0.5, 0.5, −0.5)", "least_direct_gap_eV": 3.12, "least_direct_gap_at": "near k = (0.24, 0, 0.3)", "band_gap_with_spin_orbit_eV": 2.75, "least_direct_gap_with_spin_orbit_eV": 2.8}, "ground_state": {"method": "r²SCAN+rVV10", "program": "dft", "energy_above_hull_meV_per_atom": 3, "band_gap_eV": 2.6, "band_gap_with_spin_orbit_eV": 2.37, "magnetic_order": "none"}, "run_times": {"this_property": ["HSE06 single point with band energies, 2 runs (8 atoms): 25 s (18 k-points, bands at 5 k-points) and 38 s (3×3×3 k-mesh, bands at 9 k-points) on 16 vCPUs (Intel Xeon).", "HSE06+SOC single point with band energies (8 atoms, 18 k-points, bands at 5 k-points): 2.7 min on 32 vCPUs (Intel Xeon).", "Together these used 1.7 vCPU-hours."]}}